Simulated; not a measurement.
{"formula": "BaCr10O15", "space_group": "Cmce", "property": "relaxed structure and formation energy", "method": {"name": "r²SCAN+U (U = 1 eV on Cr)", "program": "dft", "known_error": "On oxides and halides with a U in our tests, it missed measured formation enthalpies by 0.03 eV per atom and volumes by 1% on average. Its competing phases and elements may have used any of our builds. Put on one zero, their energies agreed within 0.13 meV per atom in nine of ten, but about one magnetic run in fifty ended in another state."}, "notes": ["A learned potential took the relaxation's first steps, and DFT finished it. No distortion of lower symmetry was looked for, except any that an order of spins or orbitals brings, so the crystal may be unstable against one.", "The hull is built from a list of measured and predicted phases of these elements, in the same method. Most of those were relaxed by a learned potential and then loosely by DFT, which in a few left the potential's cell as it was.", "The energies of the metals with a U, and of O₂, F₂ and Cl₂, each have a shift that is fitted to measured formation enthalpies.", "A label such as Cr1 counts that element's sites, in the structure's order.", "The formation energy is relative to bcc Ba, Cr's fitted energy and O₂'s fitted energy.", "Our list of phases has no other structure of this formula, so none was compared.", "Its gap is called direct or indirect in the zone of the magnetic cell, which is twice as large as the crystal's primitive cell and folds its bands.", "In our tests on oxides, the gap in r²SCAN with a U missed measured ones by 0.5 eV on average, and was about as often too wide as too narrow.", "r²SCAN+U can choose the wrong magnetic order, or give one to a crystal that really has none."], "caution": "Some of these results are doubtful; see the notes after them.", "structure": {"cell": {"a": 11.528, "b": 10.146, "c": 9.447}, "sites": [["Ba", "4a", 0, 0, 0], ["Cr", "8f", 0, 0.1826, 0.3651], ["Cr", "16g", 0.1265, 0.0838, 0.6422], ["Cr", "16g", 0.2453, 0.1642, 0.1167], ["O", "4b", 0.5, 0, 0], ["O", "8d", 0.2553, 0, 0], ["O", "8e", 0.25, 0.3164, 0.25], ["O", "8f", 0, 0.1473, 0.7577], ["O", "16g", 0.1295, 0.2367, 0.5037], ["O", "16g", 0.1308, 0.091, 0.2577]], "relaxed_in": "r²SCAN+U (U = 1 eV on Cr)", "before_relaxation": {"source": "a measured one from the Crystallography Open Database", "space_group": "Cmce", "cell": {"a": 11.491, "b": 10.126, "c": 9.392}, "sites": [["Ba", "4a", 0, 0, 0], ["Cr", "8f", 0, 0.1826, 0.3639], ["Cr", "16g", 0.1272, 0.0846, 0.642], ["Cr", "16g", 0.246, 0.1644, 0.1179], ["O", "4b", 0.5, 0, 0], ["O", "8d", 0.2576, 0, 0], ["O", "8e", 0.25, 0.318, 0.25], ["O", "8f", 0, 0.1466, 0.7579], ["O", "16g", 0.1298, 0.237, 0.5043], ["O", "16g", 0.1314, 0.0889, 0.2566]]}}, "values": {"formation_energy_eV_per_atom": -2.339, "energy_above_hull_meV_per_atom": 39, "band_gap_eV": 0.31, "gap_is_direct": true, "least_direct_gap_eV": 0.31, "density_g_per_cm3": 5.39, "volume_Å3_per_atom": 10.63, "magnetic_order": "antiferromagnetic", "kind_of_order_is_decided_in_this_method": true, "net_moment_μB_per_formula_unit": 0.0, "dimensions_of_bonding": 3, "is_polar": false, "nearest_neighbours_Å": {"Cr–O": 1.93, "Ba–O": 2.73}, "neighbours": {"Ba": "12 O at 2.73 to 3.06 Å [BaO₁₂ cuboctahedron]", "Cr1": "6 O at 2.00 to 2.25 Å [CrO₆ octahedron, uneven bonds, angles 82 to 98°]", "Cr2": "6 O at 1.93 to 2.16 Å [CrO₆ octahedron, uneven bonds, angles 83 to 101°]", "Cr3": "6 O at 1.98 to 2.02 Å [CrO₆ octahedron, angles 83 to 99°]", "O1": "6 Cr (4 at 2.16 and 2 at 2.25 Å)", "O2": "4 Cr (2 at 2.00 and 2 at 2.09 Å) and 1 Ba at 2.94 Å", "O3": "4 Cr (2 at 1.99 and 2 at 2.02 Å)", "O4": "3 Cr (2 at 1.93 and 1 at 2.00 Å) and 1 Ba at 2.73 Å", "O5 and O6": "4 Cr at 1.98 to 2.06 Å and 1 Ba at 3.01 to 3.06 Å"}, "shortest_distances_of_other_pairs_Å": {"Cr–Cr": 2.52, "Ba–Cr": 3.46}, "lowest_mixture_of_other_formulas": [{"formula": "Cr2O3", "space_group": "R-3c", "share_of_atoms": 0.705, "formation_energy_eV_per_atom": -2.375, "structure_is_from": "the Materials Project"}, {"formula": "BaCr2O4", "space_group": "Pmmn", "share_of_atoms": 0.269, "formation_energy_eV_per_atom": -2.611, "structure_is_from": "the Materials Project"}, {"formula": "Cr", "share_of_atoms": 0.026}], "energy_above_that_mixture_meV_per_atom": 39}, "measured": ["Measured at an unlisted temperature: a = 11.491 Å, b = 10.126 Å and c = 9.392 Å (Cuno and Müller-Buschbaum, Zeitschrift für anorganische und allgemeine Chemie, 1989; COD 2002130). The relaxed volume is 1.1% larger. In the measured cell, the relaxed fractional coordinates put every atom within 0.03 Å of its measured place.", "Measured: volume 10.51 Å³/atom (diffraction)."], "notes_on_the_results": {"notes": ["Through its 12 O, Ba shares faces with 6 Cr, edges with 6 Cr, and corners with 16 Cr. Through its 6 O, Cr1 shares a face with 1 Ba, edges with 1 Ba and 6 Cr, and corners with 7 Cr (Cr–O–Cr 125 to 180°). Through its 6 O, Cr2 shares edges with 1 Ba and 7 Cr, and corners with 2 Ba and 5 Cr (Cr–O–Cr 120 to 180°). Through its 6 O, Cr3 shares faces with 1 Ba and 1 Cr, edges with 5 Cr, and corners with 2 Ba and 5 Cr (Cr–O–Cr 130 to 173°).", "The relaxed crystal is itself among the listed phases, one from the Materials Project, and the Materials Project or the COD lists a sample in its space group.", "The lowest calculated mixture of competing phases rests on the fitted energy of Cr, with which that metal's compounds are usually off by 0.1 eV for each of its atoms, and seldom by over 0.3. Alloys and other metal-rich compounds of Cr are left out in r²SCAN+U, and one of them might lower the mixture.", "In its magnetic order, a distortion strains the crystal by up to 0.4% and shifts atoms by up to 0.06 Å, which is averaged out in the structure that is given. Before that averaging, half of Cr2 has 6 O at 1.91 to 2.16 Å and half has 6 O at 1.95 to 2.16 Å.", "Occupations of the d shells' natural orbitals, out of 1 for each spin, with U = 1 eV on Cr: Cr1, majority 0.98 × 3, 0.62, 0.26 and minority 0.19, 0.17, 0.07 × 2, 0.06; half of Cr2, majority 0.98 × 3, 0.31, 0.30 and minority 0.25, 0.22, 0.12, 0.10, 0.09; half of Cr2, majority 0.98 × 3, 0.62, 0.28 and minority 0.21, 0.16, 0.09, 0.07, 0.06; Cr3, majority 0.98 × 2, 0.97, 0.33, 0.31 and minority 0.24 × 2, 0.12, 0.10 × 2.", "The electrons with a U may settle in several states, and this is the lowest that a search found in this cell."]}, "run_times": {"relaxation_and_ground_state": ["The learned potential PET-OMat, first guess at the structure, which DFT may not use (52 atoms): 11 s on 4 vCPUs (AMD EPYC).", "r²SCAN+U single point, 106 runs: from 19 s (52 atoms, 16 k-points, spin-polarised) to 6.8 min (52 atoms, 192 k-points, spin-polarised) on 16 vCPUs (AMD EPYC), summing to 2.3 h.", "r²SCAN+U search for the lowest filling of the orbitals, 2 runs (4 k-points, spin-polarised, light settings): 52 s (104 atoms) and 3.0 min (52 atoms) on 16 vCPUs (AMD EPYC).", "r²SCAN+U search for the lowest filling of the orbitals (52 atoms, 6 k-points, spin-polarised, light settings): 16 min on 4 vCPUs (AMD EPYC).", "r²SCAN+U relaxation, 8 runs (spin-polarised): from 92 s (52 atoms, 72 k-points, 6 steps) to 14 min (52 atoms, 72 k-points, 18 steps) on 16 vCPUs (AMD EPYC), summing to 42 min.", "r²SCAN+U single point with band energies, 2 runs (104 atoms, 96 k-points, spin-polarised): 3.0 min (bands at 5 k-points) and 7.2 min (bands at 69 k-points) on 16 vCPUs (AMD EPYC).", "Together these used 53 vCPU-hours."]}}